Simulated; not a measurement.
{"formula": "BaMgS2", "space_group": "Cmcm", "property": "effective masses", "method": {"name": "r²SCAN+rVV10 without spin–orbit coupling or phonons, as the bare bands' conductivity masses, averaged over each edge's carriers at 300 K", "program": "The DFT code and BoltzTraP2 26.3.1", "known_error": "In our tests against HSE06 with spin–orbit coupling, r²SCAN's mean masses were 8% off for the electrons of 12 semiconductors and 13% off for the holes of nine, which were mostly too light."}, "notes": ["A carrier's mass is the harmonic mean over directions.", "The distance to the next band is the least at one k-point, among the states within 0.1 eV of the edge.", "Coordinates of k are in the reciprocal axes of the conventional cell.", "The remaining notes are on the crystal's structure and ground state.", "The gap in r²SCAN+rVV10 is typically 20 to 30% too narrow, by our tests."], "structure": {"cell": {"a": 4.136, "b": 14.124, "c": 7.123}, "sites": [["Ba", "4c", 0, 0.3798, 0.25], ["Mg", "4c", 0, 0.1153, 0.25], ["S", "4a", 0, 0, 0], ["S", "4c", 0, 0.7077, 0.25]], "relaxed_in": "r²SCAN+rVV10", "starting_structure": "a calculated one, made by putting other elements into a structure from the Materials Project or the Crystallography Open Database and relaxing it with the learned potential PET-OMat"}, "values": {"electron_mass_mₑ": 0.49, "electron_masses_by_direction_mₑ": {"along a": 0.34, "along b": 0.52, "along c": 0.8}, "electron_density_of_states_mass_mₑ": 0.51, "effective_density_of_conduction_states_at_300_K_per_cm3": 9.2e+18, "conduction_bottom_at": "zone-boundary point k = (0, 1, 0)", "distance_to_the_next_conduction_band_eV": 1.11, "hole_mass_mₑ": 0.94, "hole_masses_by_direction_mₑ": {"along c": 0.37, "along b": 3.2, "along a": 6.3}, "hole_density_of_states_mass_mₑ": 1.8, "effective_density_of_valence_states_at_300_K_per_cm3": 5.8e+19, "valence_top_at": "Γ", "distance_to_the_next_valence_band_eV": 0.15}, "ground_state": {"method": "r²SCAN+rVV10", "program": "dft", "energy_above_hull_meV_per_atom": 23, "magnetic_order": "none"}, "notes_on_the_results": {"notes": ["The remaining notes are on the crystal's structure and ground state.", "Another structure of this formula, one from OQMD in space group Pmmn, lies 5 meV per atom below the crystal."]}, "run_times": {"this_property": ["r²SCAN+rVV10 single point with band energies (8 atoms, 48 k-points, bands at 56 k-points): 10 s on 4 vCPUs (AMD EPYC).", "r²SCAN+rVV10 single point with band energies, 5 runs (8 atoms, 48 k-points): from 6 s (bands at 171 k-points) to 9 s (bands at 320 k-points) on 16 vCPUs (AMD EPYC), summing to 38 s.", "BoltzTraP2, band interpolation and Boltzmann transport (8 atoms, 5 bands, 538 irreducible k-points): 23 s on 4 vCPUs (AMD EPYC).", "Together these used 12 vCPU-minutes."]}}